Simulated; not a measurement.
{"film": "Ir", "face": "Ir(111)", "precursor": "Ir(Me-amd)(CO)2", "co_reactants": ["CH3CH2OH"], "abbreviations": {"HMe-amd": "N,N'-dimethylacetamidine, C4H10N2", "Me-amd": "N,N'-dimethylacetamidinate, C4H9N2"}, "about": "A calculated cycle of thermal atomic layer deposition (ALD), in growth on one face of the film itself, so it says nothing of nucleation on another material. Its values are calculated, and use a measurement only where they say so. The precursor and the process may never have been tried, and volatility wasn't calculated. * marks an adsorbed species, (g) a gas and (s) a solid. Formulas show which atoms are joined, and no multiple bonds.", "caveat": "In rev-vdW-DF2's tests of this slab with Cl, CO and an adatom, a finer k-mesh than the energies' moved an energy of adsorption by up to 0.02 eV (1.0%), a wider cell (where the site was the same) by 0.05 eV (2.3%), and more held layers by 0.06 eV (2.9%), where the percentages are of those energies' mean size.", "series": ["Thermal ALD on Ir(111) with CH3CH2OH, in which the metal's precursor changes", "Thermal ALD on Ir(111) from Ir(Me-amd)(CO)2, in which the co-reactant changes", "Thermal ALD from Ir(Me-amd)(CO)2 and CH3CH2OH, in which the film or its face changes"], "conditions": "Ir(Me-amd)(CO)2 at 10 Pa for 2 s, then CH3CH2OH at 100 Pa for 10 s, each followed by 5 s in vacuum.", "method": {"slab": "The slab was cut from the crystal at rev-vdW-DF2's lattice (a = 3.859 Å), and is 11.1 Å thick, with its lowest 67% of atoms held.", "dft": "Plane-wave PAW DFT in our DFT code. Each adsorbed fragment and each step was calculated alone on a slab about 11 to 14 Å wide. Learned potentials proposed poses and paths, and rev-vdW-DF2 gave the structures and the adsorbates' harmonic vibrations. r²SCAN+rVV10, optB88-vdW and RPBE are single points on those. optB88-vdW is close kin to rev-vdW-DF2, so their agreement shows little. RPBE has no dispersion, and can leave a molecule unbound on those structures, which acts as a false barrier to its landing, so its kinetics means little for bulky precursors.", "network": "The steps were listed by rule: the loss of each ligand, the scissions of small fragments, chosen transfers of H and of ligands, and the ways to volatile products. A step outside that list may be faster. A metal complex or silane that any of our cycles doses is taken only in the pose in which it lands, even where a step makes it on the face. Some have a form that is lower by 0.2 to about 2 eV, so such a step can be far too slow. A larger ligand breaks down only by the one or two routes that a rough search with the learned potential PET-MAD found easiest, and takes H in one order. That choice matters: for one Ru precursor, adding other cycles' carbon fragments cut the growth 7 to 600 times, and the precursor's own deposition thousands of times.", "rates": "Harmonic transition-state theory, on the adsorbates' own modes less a saddle's lowest, with those under 50 cm⁻¹ raised to that, and ideal gases with their full entropy. There's no tunnelling, and equivalent paths count once. Diffusion and a molecule's landing in its adsorbed state are assumed to have no barrier. An atom joins or leaves a solid, with no barrier, as a bare adatom. On a flat face a lone one usually lies well above the solid, so the last ligand may leave more easily at a real step or island. A metal atom can also do so with one of the face's O, as at a kink, and in a further run with one halogen. Either can give etching, which may or may not be real. Where DFT's layers of a compound film's own elements, or of Al or Zn, gather into islands, atoms also pass straight between those and the solids, which can speed etching as well as growth, though a step's values are a lone adatom's. Other atoms first have to leave theirs.", "simulation": "Our own mean-field rate equations, with 15 sites a nm² and nothing fitted to measurements, ran from the clean face for up to 100 cycles. Residues can go on building up for thousands, so even a growth that isn't marked as still changing may later fall, or stop. By-products never return, one with a metal, Si or B but no C or H leaves no faster than its vapour pressure in that functional allows (where it isn't also a reactant, and the calculated solids and 100 Pa of O2 can make it up; RPBE's is often many powers of ten above the others', and can give false etching), and the face keeps its structure. In a cycle, residues stay on top and block the face, and a solid that their chemical potentials favour is only noted. The precursor was also run by itself, on the steps that all its cycles on this face share, and once more with its metal's carbides, nitrides, oxides and phosphides free to grow and one atomic layer of the film within reach. Any carbon of its own can also become graphite, with no barrier, in a third such run, and in no other. In those three its own O, and its N except on a nitride, are crowded as its other fragments are. No other solid has a surface of its own, so the model can miss the growth of an oxide that ends a real window. The cycles ended sooner only where they repeated exactly, or were very slow to integrate. Any others are marked as still changing if their deposit varied by over 5% plus 0.005 atoms a nm² in the last 30, unless they swing. A swing's mean can depend on the time steps. Bare foreign adatoms that are under 1e-20 a site name no solid, unless the face also holds islands of them, or bare carbon chains.", "crowding": "A fragment's binding weakens as in DFT's layers of it, or of one with the same two or more atoms other than H, and steeply beyond the densest, which a small cell can make too sharp for a large ligand. Any other, and NH3, is raised by the layer's spreading pressure times its van der Waals footprint, and if it's volatile by at most its binding. Any attraction in DFT's layers is left out, unless single atoms gather into islands. A gas with a calculated vapour pressure counts as volatile above 1e-4 Pa, a sharp switch that can itself start or stop the growth. Only this cycle's own layers lend their curves, so another cycle on this face may crowd the same fragment differently. A molecule that may lie on top of the layer takes almost no room, so one that evaporates slowly can pile up past a layer. A metal complex's saddle is raised as its reactants are, and any other by the mean of its two sides. There are no hydrogen bonds between unlike species, so NH3 and H2O are hindered too much. In 5678 of our rev-vdW-DF2 calculations of a fragment or a saddle in a layer of another, made after this rule was chosen, the mean rise was 0.52 eV, and 0.80 eV by this rule, whose mean error was 0.50 eV (77% of the rises' mean size). 40% of those layers were of O, CO, Cl or F, and 75% on pure metals. A full layer can jam, since a step's products need their whole size in it, which can give a false lack of growth. Growth can be very sensitive to those sizes: making one residue 7% smaller cut one cycle's a hundredfold, and giving fragments that differ only in H their own sizes, in place of one, moved some onsets by over 200 K, in several functionals alike. The model also assumes that H crowds only H, that bare metal atoms crowd only each other, that a co-reactant's own O, N, halogen, Si, B, Al or Zn species crowd only each other (but for O beside a halide or oxide precursor), and that all the rest crowd each other. In DFT's layers those groups do crowd each other. The assumption stands in for a real layer's defects and for reactions on top of it, so the groups' amounts can add up to more than a real face holds. One further run has a single group. Where a layer was calculated in two cells, and its lone fragment binds more strongly in the wider one than in the narrower, that gain is left out, as is any smaller repulsion."}, "checks_against_measurements": ["This model missed our pass mark against published processes (70% of each outcome right, and temperatures within 50 K, better than guessing their median and 75% in order). So did an earlier version, whose cases guided its changes. It ran at its own doses, on flat faces, and is fitted to no case, but wasn't built blind to any. Growth counted, self-limited or not, at any temperature that the paper tried, unless one foreign solid stayed favoured. The figures are rev-vdW-DF2's. Its new cases are too few for a pass. Of 6 processes that grew the metal, it grew it in 3, but all of those are just old cases with one more dose. In 6 that grew an oxide or a nitride, it grew no metal, but nothing else either. For 7 precursors, its temperatures of decomposition were a mean 219 K from the published ones (42% of the absolute temperature; +162 K with its sign), or 120 K (23%; +40 K) if their carbon can become graphite, against 85 K for guessing their median. Many of the published ones are only upper bounds, and one is disputed. On the old cases, which are no test of the changes, it grew the metal in 19 of the 24 that did (RPBE in 4, and rev-vdW-DF2 in 2 if every adsorbate crowds every other), and wrongly in 3 of the 11 that didn't. It was off by 78 K (16%; +58 K) in 18 lowest reported temperatures of growth, against 47 K for guessing, and by 267 K (50%; +255 K) in 8 of decomposition, or 126 K (24%; +37 K) with graphite, against 86 K. Temperatures outside 50 to 650 °C count as those ends, and without graphite 9 of the 15 precursors didn't decompose below 650 °C. Most of the processes that grew the metal burn the ligands of Ru, Rh or Ir, and none confirms the model's growth from a chloride, or of a silicide or an aluminide.", "Against the tabulated enthalpies of 26 whole reactions of 12 precursors (halides, carbonyls and RuO₄), for each molecule of precursor, the mean absolute error was 1.57 eV (47% of the mean size) in rev-vdW-DF2, 1.59 (47%) in r²SCAN+rVV10, 1.94 (57%) in optB88-vdW and 1.76 (52%) in RPBE. Every one was too far uphill in every method, so the methods' spread doesn't show this error. VASP repeated three of them in all but RPBE, and was a further 0.05 to 0.36 eV uphill (2% to 13% of the error). In rev-vdW-DF2, 93 differences between them of over 0.3 eV (5.1 on average) were 15% off, and 95% had the right sign. So rev-vdW-DF2 missed our pass mark (0.5 eV and 15%). For 3 that burn two precursors' ligands, the mean absolute error was 5.53 eV (8.9% of the mean size) in rev-vdW-DF2, 4.46 (7.1%) in r²SCAN+rVV10, 5.67 (9.1%) in optB88-vdW and 4.88 (7.8%) in RPBE. So rev-vdW-DF2 missed our pass mark (the same).", "Against 15 barriers of small molecules on Ru, Rh, Ir and NiAl, derived from measurements (three are those of functionals that match molecular beams, one of them RPBE), the mean absolute error was 0.41 eV (46% of the mean size) in rev-vdW-DF2, 0.50 (55%) in r²SCAN+rVV10, 0.35 (39%) in optB88-vdW and 0.16 (18%) in RPBE. On average rev-vdW-DF2 put the 7 from the gas 0.56 eV (77%) too low, the 5 splittings on the surface 0.29 eV (31%) too low and the 3 recombinations 0.28 eV (22%) too high. In rev-vdW-DF2, 29 differences between them of over 0.2 eV (0.87 on average) were 58% off, and 86% had the right sign. So rev-vdW-DF2 missed our pass mark (0.2 eV and 25%, with differences under 50% off and 85% right in sign). RPBE met it. Trends between faces are barely tested. No measured case had a halogen, a precursor or a large ligand, or was on Mo or a silicide.", "Against 9 binding energies of H, O and small molecules on Ru, Rh and Ir, derived from measurements, the mean absolute error was 0.33 eV (29% of the mean size) in rev-vdW-DF2, 0.49 (43%) in r²SCAN+rVV10, 0.33 (29%) in optB88-vdW and 0.29 (25%) in RPBE. In rev-vdW-DF2, all of them were too strong. RPBE's error is mostly that of NH₃ and two alkanes, which it binds too weakly or not at all. In rev-vdW-DF2, 7 differences between them of over 0.2 eV (0.61 on average) were 25% off, and 100% had the right sign. So rev-vdW-DF2 missed our pass mark (0.2 eV and 25%, with differences under 50% off and 85% right in sign). Trends between faces are barely tested. No measured case had a halogen, a precursor or a large ligand, or was on Mo or a compound."], "this_network": {"fragments": 96, "steps": {"with a saddle": 147, "with an estimated top": 1}, "layers": 17}, "how_steps_are_given": "Each functional's list is the reaction energy and the barrier (electronic, in eV), and log10 of the rate constant per second at 200, 300 and 400 °C. All are for the bare face, and count from reactants that lie apart, so crowding changes them. A rate is the constant times each reactant's coverage, and a landing's is for one site at its dose's pressure. The bonds and the prefactor are rev-vdW-DF2's, and the prefactor goes with the electronic barrier at 300 °C. The lists of fastest steps rank only scissions, chosen transfers and desorption, and not additions or most other reverse steps, which may be faster.", "cycle": {"simulation": "rev-vdW-DF2's at 175 °C", "outcome": "unlimited growth, with solid C favoured", "its last cycle's balance for each Ir atom, to two figures, without traces but with side reactions, which an endless supply of gas can make huge": "Ir(Me-amd)(CO)2(g) → Ir(s) + 0.92 CH3NC(CH3)NCH2(g) + 0.13 CH3CN(g) + 0.069 HCN(g) + 2 CO(g) + 0.63 H2(g)", "doubt": "For its gases to leave at 175 °C, the model's crowding has to weaken their binding: CH3NC(CH3)NCH2's by at least 1.4 eV. On a real face they may stay, or react in another way.", "route": "One closed route along that cycle's net flows, for one unit of Ir. Others run beside it, so its net reaction needn't be the balance. On balance this route takes up no CH3CH2OH.", "net": {"reaction": "Ir(Me-amd)(CO)2(g) → Ir(s) + CH3NC(CH3)NCH2(g) + 2 CO(g) + 1/2 H2(g)", "electronic energy, and free energy at 200, 300 and 400 °C with each gas at 1 bar, in eV": {"rev-vdW-DF2": [2.55, 0.64, 0.3, -0.04], "r²SCAN+rVV10": [2.72, 0.8, 0.46, 0.12], "optB88-vdW": [2.55, 0.63, 0.29, -0.05], "RPBE": [2.53, 0.61, 0.27, -0.07]}, "agreement": "The functionals agree on the sign at 300 °C, where they differ by up to 0.19 eV, or 58% of its mean size.", "by_other_methods": {"about": "Enthalpy at 298 K, partly from measurement. The gases and the solid's free atoms are in each method, in Gaussians, with rev-vdW-DF2's vibrations. The atoms condense by their elements' measured enthalpies of sublimation (CRC Handbook, 2000), and a compound forms from its elements in rev-vdW-DF2. It has no spin–orbit coupling, whose lowering of a heavy atom would put deposition further downhill. No rate or simulation uses it. Against the tabulated enthalpies of 12 reductions of gaseous halides and oxides by H₂, the mean absolute error was 0.46 eV (20% of the mean size) in ωB97M-V, 0.55 (23%) in ωB97M(2) and 0.35 (15%) in CCSD(T). So ωB97M-V missed our pass mark (0.5 eV and 15%). On the 26 reactions by which the slabs' methods were checked, the mean absolute error was 0.72 eV (21% of the mean size) in ωB97M-V, 0.85 (25%) in ωB97M(2) and 0.32 (9.4%) in CCSD(T). On the 3 that burn ligands, the mean absolute error was 1.68 eV (2.7% of the mean size) in ωB97M-V, 1.68 (2.7%) in ωB97M(2) and 0.32 (2.1%) in CCSD(T) (on the 1 that gave a value). No scored case had Rh or Ir.", "enthalpy_at_25_°C_eV": {"CCSD(T)": 2.01, "ωB97M-V": 1.7, "ωB97M(2)": 2.52}}}, "doses": [{"dose": "Ir(Me-amd)(CO)2", "sum": "Ir(Me-amd)(CO)2(g) → Ir(s) + CH3NC(CH3)NCH2(g) + 2 CO(g) + 1/2 H2(g)", "steps": [{"step": "Ir(Me-amd)(CO)2(g) → Ir(Me-amd)(CO)2*", "rev-vdW-DF2": [-3.39, 0.0, 3.6, 3.6, 3.6], "r²SCAN+rVV10": [-3.96, 0.0, 3.6, 3.6, 3.6], "optB88-vdW": [-3.36, 0.0, 3.6, 3.6, 3.6], "RPBE": [-1.46, 0.0, 3.6, 3.6, 3.6]}, {"step": "Ir(Me-amd)(CO)2* → Ir(CH3NC(CH3)NCH2)(CO)2* + H*", "rev-vdW-DF2": [-0.35, 0.47, 6.1, 6.7, 7.1], "r²SCAN+rVV10": [-0.49, 0.4, 6.9, 7.3, 7.6], "optB88-vdW": [-0.21, 0.52, 5.6, 6.3, 6.8], "RPBE": [0.4, 1.27, -2.5, -0.4, 1.1], "bonds_at_the_saddle": "C–H 1.64 Å", "log10_prefactor": 10.8}, {"step": "Ir(CH3NC(CH3)NCH2)(CO)2* → Ir(CO)2* + CH3NC(CH3)NCH2*", "rev-vdW-DF2": [-0.12, 0.28, 9.3, 9.9, 10.2], "r²SCAN+rVV10": [-0.11, 0.29, 9.2, 9.7, 10.1], "optB88-vdW": [-0.2, 0.27, 9.4, 10.0, 10.3], "RPBE": [-0.58, 0.25, 9.6, 10.1, 10.5], "bonds_at_the_saddle": "Ir–C 2.21 Å", "log10_prefactor": 12.3}, {"step": "CH3NC(CH3)NCH2* → CH3NC(CH3)NCH2(g)", "rev-vdW-DF2": [3.32, 3.32, -14.9, -9.0, -4.8], "r²SCAN+rVV10": [3.77, 3.77, -19.8, -13.0, -8.2], "optB88-vdW": [3.23, 3.23, -13.9, -8.1, -4.1], "RPBE": [1.62, 1.62, 3.2, 6.0, 8.0], "log10_prefactor": 20.2}, {"step": "Ir(CO)2* → Ir(CO)* + CO*", "rev-vdW-DF2": [-0.04, 0.29, 9.3, 9.8, 10.2], "r²SCAN+rVV10": [-0.11, 0.22, 10.0, 10.4, 10.7], "optB88-vdW": [-0.03, 0.3, 9.2, 9.7, 10.1], "RPBE": [0.04, 0.43, 7.8, 8.6, 9.2], "bonds_at_the_saddle": "Ir–C 2.98 Å", "log10_prefactor": 12.4}, {"step": "Ir(CO)* → Ir* + CO*", "rev-vdW-DF2": [0.11, 0.48, 7.4, 8.2, 8.8], "r²SCAN+rVV10": [0.08, 0.45, 7.6, 8.4, 9.0], "optB88-vdW": [0.12, 0.52, 6.9, 7.9, 8.5], "RPBE": [0.26, 0.73, 4.7, 6.0, 7.0], "bonds_at_the_saddle": "Ir–C 2.27 Å", "log10_prefactor": 12.4}, {"step": "CO* → CO(g)", "times": "2", "rev-vdW-DF2": [2.18, 2.18, -6.5, -2.7, 0.0], "r²SCAN+rVV10": [2.43, 2.43, -9.2, -4.8, -1.8], "optB88-vdW": [2.13, 2.13, -6.0, -2.3, 0.4], "RPBE": [1.8, 1.8, -2.5, 0.7, 2.9], "log10_prefactor": 16.5}, {"step": "2 H* → H2*", "times": "1/2", "rev-vdW-DF2": [0.96, 1.01, 4.0, 6.0, 7.3], "r²SCAN+rVV10": [1.18, 1.19, 2.2, 4.4, 6.0], "optB88-vdW": [0.88, 0.95, 4.7, 6.5, 7.8], "RPBE": [0.77, 0.93, 4.9, 6.7, 7.9], "bonds_at_the_saddle": "H–H 0.76 Å", "log10_prefactor": 14.9}, {"step": "H2* → H2(g)", "times": "1/2", "rev-vdW-DF2": [0.05, 0.05, 11.1, 11.0, 11.0], "r²SCAN+rVV10": [0.06, 0.06, 11.0, 10.9, 10.9], "optB88-vdW": [0.06, 0.06, 11.0, 10.9, 10.9], "RPBE": [-0.02, 0.0, 11.8, 11.6, 11.5], "log10_prefactor": 11.4}, {"step": "Ir* → Ir(s)", "reaction_energy_eV": {"rev-vdW-DF2": -1.83, "r²SCAN+rVV10": -1.93, "optB88-vdW": -1.73, "RPBE": -1.72}}]}]}, "competing_reactions": {"fastest_steps_of_each_reactant_and_ligand": {"Ir(Me-amd)(CO)2*": [{"step": "Ir(Me-amd)(CO)2* → Ir(Me-amd)(CO)* + CO*", "rev-vdW-DF2": [-0.36, 0.07, 8.9, 9.0, 9.0], "r²SCAN+rVV10": [-0.52, 0.0, 10.0, 9.9, 9.8], "optB88-vdW": [-0.37, 0.14, 8.1, 8.3, 8.4], "RPBE": [0.11, 0.82, 0.9, 2.3, 3.4], "bonds_at_the_saddle": "Ir–C 2.39 Å", "log10_prefactor": 9.5}, {"step": "Ir(Me-amd)(CO)2* → Ir(CO)2* + Me-amd*", "note": "Its top is the highest of several saddles.", "rev-vdW-DF2": [-0.12, 0.31, 7.0, 7.6, 8.0], "r²SCAN+rVV10": [-0.17, 0.24, 7.7, 8.2, 8.5], "optB88-vdW": [-0.16, 0.33, 6.8, 7.4, 7.9], "RPBE": [-0.07, 0.81, 1.7, 3.2, 4.3], "bonds_at_the_saddle": "Ir–N 2.21 Å", "log10_prefactor": 10.3}, {"step": "Ir(Me-amd)(CO)2* → Ir(CH3NC(CH3)NCH2)(CO)2* + H*", "values": "as above"}, {"step": "Ir(Me-amd)(CO)2* → Ir(Me-amd)(CO)2(g)", "rev-vdW-DF2": [3.39, 3.39, -16.7, -10.5, -6.2], "r²SCAN+rVV10": [3.96, 3.96, -22.7, -15.5, -10.4], "optB88-vdW": [3.36, 3.36, -16.3, -10.2, -6.0], "RPBE": [1.46, 1.46, 3.9, 6.5, 8.3], "log10_prefactor": 19.3}], "CH3CH2OH*": [{"step": "CH3CH2OH* → CH3CH2OH(g)", "rev-vdW-DF2": [0.79, 0.79, 8.8, 10.1, 11.0], "r²SCAN+rVV10": [1.0, 1.0, 6.5, 8.3, 9.4], "optB88-vdW": [0.83, 0.83, 8.4, 9.8, 10.7], "RPBE": [-0.04, 0.0, 13.0, 13.1, 13.1], "log10_prefactor": 17.0}, {"step": "Me-amd* + CH3CH2OH* → HMe-amd* + CH3CH2O*", "rev-vdW-DF2": [0.24, 0.31, 8.4, 9.0, 9.3], "r²SCAN+rVV10": [0.19, 0.33, 8.9, 9.4, 9.6], "optB88-vdW": [0.32, 0.32, 7.6, 8.3, 8.7], "RPBE": [0.74, 0.74, 3.1, 4.6, 5.6], "bonds_at_the_saddle": "O–H 1.29 Å, N–H 1.21 Å", "log10_prefactor": 11.7}, {"step": "CH3CH2OH* → CH3CHOH* + H*", "rev-vdW-DF2": [-0.24, 0.66, 7.6, 8.6, 9.4], "r²SCAN+rVV10": [-0.35, 0.7, 7.2, 8.3, 9.1], "optB88-vdW": [-0.18, 0.75, 6.7, 7.9, 8.7], "RPBE": [0.0, 0.69, 7.4, 8.5, 9.2], "bonds_at_the_saddle": "C–H 1.60 Å", "log10_prefactor": 14.5}], "Me-amd*": [{"step": "Me-amd* + CH3CH2OH* → HMe-amd* + CH3CH2O*", "values": "as above"}, {"step": "Me-amd* → CH3NC(CH3)NCH2* + H*", "rev-vdW-DF2": [-0.35, 0.68, 7.0, 8.0, 8.8], "r²SCAN+rVV10": [-0.44, 0.63, 7.5, 8.5, 9.2], "optB88-vdW": [-0.25, 0.82, 5.5, 6.8, 7.7], "RPBE": [-0.11, 0.92, 4.4, 5.9, 7.0], "bonds_at_the_saddle": "C–H 1.41 Å", "log10_prefactor": 14.0}], "CO*": [{"step": "CO* → CO(g)", "values": "as above"}, {"step": "CO* → C* + O*", "rev-vdW-DF2": [1.25, 3.12, -20.5, -14.8, -10.8], "r²SCAN+rVV10": [1.18, 3.24, -21.8, -15.9, -11.8], "optB88-vdW": [1.36, 3.23, -21.7, -15.8, -11.7], "RPBE": [1.66, 3.49, -24.5, -18.1, -13.6], "bonds_at_the_saddle": "C–O 1.82 Å", "log10_prefactor": 12.6}]}, "the_precursor_alone": {"about": "One dose and purge of the precursor on the clean face at 400 °C, in rev-vdW-DF2's simulation.", "gases_given_off_less_taken_up_per_nm2": {"CO(g)": 350, "Ir(Me-amd)(CO)2(g)": -180, "H2(g)": 150, "CH3NC(CH3)NCH2(g)": 140, "HCN(g)": 39, "CH3CN(g)": 38, "C2H2(g)": 16}, "left_on_each_nm2": {"C*": 3.0, "CH*": 1.3, "C2*": 1.0, "CHC*": 0.31}, "one_of_its_routes": "Ir(Me-amd)(CO)2(g) → Ir(s) + CH3NC(CH3)NCH2(g) + 2 CO(g) + 1/2 H2(g)", "steps": [{"step": "Ir(Me-amd)(CO)2(g) → Ir(Me-amd)(CO)2*", "values": "as above"}, {"step": "Ir(Me-amd)(CO)2* → Ir(Me-amd)(CO)* + CO*", "values": "as above"}, {"step": "Ir(Me-amd)(CO)* → Ir(Me-amd)* + CO*", "rev-vdW-DF2": [0.04, 0.57, 8.9, 9.9, 10.7], "r²SCAN+rVV10": [0.1, 0.67, 7.8, 9.1, 10.0], "optB88-vdW": [0.02, 0.54, 9.3, 10.3, 11.0], "RPBE": [-0.7, 0.0, 13.0, 13.1, 13.1], "bonds_at_the_saddle": "Ir–C 2.47 Å", "log10_prefactor": 15.0}, {"step": "Ir(Me-amd)* → Ir* + Me-amd*", "rev-vdW-DF2": [0.26, 0.58, 4.8, 5.9, 6.6], "r²SCAN+rVV10": [0.22, 0.55, 5.0, 6.0, 6.8], "optB88-vdW": [0.27, 0.55, 5.0, 6.0, 6.8], "RPBE": [0.82, 1.25, -2.4, -0.1, 1.6], "bonds_at_the_saddle": "Ir–N 2.60 Å", "log10_prefactor": 10.9}, {"step": "Me-amd* → CH3NC(CH3)NCH2* + H*", "values": "as above"}, {"step": "CH3NC(CH3)NCH2* → CH3NC(CH3)NCH2(g)", "values": "as above"}, {"step": "CO* → CO(g)", "times": "2", "values": "as above"}, {"step": "2 H* → H2*", "times": "1/2", "values": "as above"}, {"step": "H2* → H2(g)", "times": "1/2", "values": "as above"}, {"step": "Ir* → Ir(s)", "values": "as above"}]}, "by_thermodynamics": {"about": "Each reactant's most favourable overall reaction by itself or with the film, whatever its rate, among the calculated solids and this network's gases, by rev-vdW-DF2's free energy at 300 °C.", "Ir(Me-amd)(CO)2": {"reaction": "Ir(Me-amd)(CO)2(g) → Ir(s) + 11/4 C(s) + CO2(g) + N2(g) + 9/4 CH4(g)", "electronic energy, and free energy at 200, 300 and 400 °C with each gas at 1 bar, in eV": {"rev-vdW-DF2": [-2.71, -4.66, -5.02, -5.37], "r²SCAN+rVV10": [-2.84, -4.79, -5.15, -5.5], "optB88-vdW": [-2.67, -4.62, -4.98, -5.33], "RPBE": [-2.54, -4.49, -4.85, -5.2]}, "agreement": "The functionals agree on the sign at 300 °C, where they differ by up to 0.30 eV, or 6% of its mean size."}, "CH3CH2OH": {"reaction": "CH3CH2OH(g) → 1/2 CO2(g) + 3/2 CH4(g)", "electronic energy, and free energy at 200, 300 and 400 °C with each gas at 1 bar, in eV": {"rev-vdW-DF2": [-0.68, -1.36, -1.48, -1.6], "r²SCAN+rVV10": [-0.68, -1.36, -1.48, -1.6], "optB88-vdW": [-0.71, -1.4, -1.52, -1.63], "RPBE": [-0.92, -1.61, -1.72, -1.84]}, "agreement": "The functionals agree on the sign at 300 °C, where they differ by up to 0.24 eV, or 15% of its mean size."}}, "decomposition_in_the_gas": {"method": "Single points in Gaussian bases in our DFT code, on PBE0-D3(BJ) structures, for the single steps that a search with the learned potential OrbMol-v2 found likeliest. Saddles have transition-state theory's rates, and bonds that break without one a ceiling, from rejoining at every collision. The rates are for 10 Pa of the vapour in 100 Pa of N2, and are forward ones alone, so less is lost where the products rejoin. Surfaces, chains and routes of several steps aren't counted, and can be far faster. Against 5 measured rates of silanes' and aluminium alkyls' eliminations at high pressure, the rates were off by a mean factor of 18.1 in ωB97M-V, 19.8 in PBE0-D3(BJ) and 86.0 in r²SCAN-D4. As free-energy barriers, in ωB97M-V, 8 differences between them of over 0.2 eV (0.68 on average) were 29% off, and 100% had the right sign. So ωB97M-V missed our pass mark (tenfold, with differences under 50% off and 85% right in sign). No transition metal's rate was checked, nor the slowing at low pressure. These rates aren't in the simulation.", "Ir(Me-amd)(CO)2": {"fastest_at_400_°C": "Ir(Me-amd)(CO)2 → Ir(Me-amd)(CO) + CO", "log10 of a ceiling on the calculated channels' forward rate per second at 200, 300 and 400 °C": {"ωB97M-V": [-10.6, -5.5, -1.9], "PBE0-D3(BJ)": [-13.8, -8.2, -4.2], "r²SCAN-D4": [-14.9, -9.1, -5.0], "ωB97M(2)": [-12.5, -7.1, -3.3], "CCSD(T)": [-11.4, -6.2, -2.5]}}, "CH3CH2OH": {"fastest_at_400_°C": "CH3CH2OH → C2H4 + H2O", "log10 of the calculated channels' forward rate per second at 200, 300 and 400 °C": {"ωB97M-V": [-16.4, -11.2, -7.5], "PBE0-D3(BJ)": [-16.1, -10.9, -7.2], "r²SCAN-D4": [-14.7, -9.7, -6.2], "ωB97M(2)": [-16.9, -11.6, -7.8], "CCSD(T)": [-17.1, -11.8, -7.9]}}}}, "simulated_growth": {"about": "Simulated every 25 °C. Growth is the metal's atoms a nm² in the last cycle, and counts from 0.15. It's unlimited, as in chemical vapour deposition, if it's over 30 or if a dose of the precursor by itself still deposits over a quarter as much after 200 to 1,900 s of it, on the shared steps, which lack any traps or routes that this cycle's add. That deposit may then still be changing, by tenfold or more. What one reactant deposits otherwise is named at about that share, and etching is a net loss of the metal. Such rates assume an endless supply of gas. Self-limited growth needn't be saturated, since the cycle may clear the residues that stop a reactant by itself. A window is where growth is self-limited, the metal's share of the deposit is within 9 at.% of the film's, the precursor doesn't go on depositing with its residues, and no foreign solid is named. One is named only if it's favoured at the end of every dose (in unlimited growth, of the precursor's), among the elements and the incomplete set of compounds, nearly all binary, that were calculated. The face also has to hold over one atom a nm² of each of its foreign elements, even if only in whole ligands, so a solid may be favoured within a window too. Of several, the one that gains most for each of its atoms is named, though another may be more stable. All four functionals put every checked deposition from a halide, a carbonyl or RuO4 too far uphill, by about half of its enthalpy's mean size, so a lack of growth, or etching, may be false even where they agree.", "doubt": "The precursor's carbon has no sink in the model's main runs, so any that stays shuts the face, and limits the growth by assumption. A lack of deposition by the precursor alone, or a window's upper end, is therefore no sign that it's stable. In the other limit, if its carbon can also become graphite with no barrier, which may be too easy, the precursor alone first goes on depositing at 175 °C in rev-vdW-DF2. Only bare C atoms and chains become graphite, so any other fragments can jam the face, and delay that by over 100 K.", "rev-vdW-DF2": {"outcomes": {"50 to 150 °C": "no growth of Ir, with solid C favoured", "175 °C": "unlimited growth, with solid C favoured", "200 to 225 °C": "no growth of Ir, with solid C favoured", "250 to 650 °C": "unlimited growth, with solid C favoured"}, "°C": [100, 150, 200, 250, 300, 350, 400], "Ir in a cycle": [0.019, 0.07, 0.09, 0.23, 3.5, 30, 170], "Ir from the precursor alone, with no sink for its carbon": [0.025, 0.022, 0.056, 0.21, 2.4, 26, 170], "Ir from the precursor alone, if its residues can form solids, and its carbon graphite, with no barrier": [0.025, 0.026, 0.55, 5.0, 35, 300, 1600], "still_changing_in_the_last_cycle": "175 to 200 °C", "earlier_cycles_that_did_grow_where_the_last_doesn't,_if_ten_or_more": {"200 °C": 71, "225 °C": 22}, "C left in broken ligands by its first dose": [7.5, 12, 14, 8.9, 11, 11, 7.0], "at_150_°C_where_the_cycles_give_no_growth": {"left_on_each_nm2": {"CHNC(CH3)NC*": 3.3, "CHCNCH*": 0.21}, "most_limiting_step": "Ir(Me-amd)(CO)2* → Ir(CH3NC(CH3)NCH2)(CO)2* + H*, in the dose and purge of Ir(Me-amd)(CO)2. Its barrier on the bare face is 0.47 eV. Made ten times faster both ways, it raises the growth a few cycles later from 0.07 to 0.26, the most of 8 tried that pile up no residue. Over the last 20 of 200 more cycles the mean growth is 0.22 with that haste, and 0.069 without."}}, "r²SCAN+rVV10": {"outcomes": {"50 °C": "no growth of Ir", "75 to 250 °C": "no growth of Ir, with solid C favoured", "275 to 650 °C": "unlimited growth, with solid C favoured"}, "°C": [100, 150, 200, 250, 300, 350, 400], "Ir in a cycle": [0.0074, 0.016, 0.13, 0.11, 1.5, 6.2, 28], "Ir from the precursor alone, with no sink for its carbon": [0.0091, 0.0076, 0.072, 0.11, 0.45, 3.7, 28], "Ir from the precursor alone, if its residues can form solids, and its carbon graphite, with no barrier": [0.0091, 0.008, 0.12, 1.4, 6.5, 52, 450], "still_changing_in_the_last_cycle": "225 °C", "earlier_cycles_that_did_grow_where_the_last_doesn't,_if_ten_or_more": {"200 °C": 40, "225 °C": 51, "250 °C": 15}, "C left in broken ligands by its first dose": [8.1, 9.5, 15, 13, 7.8, 12, 8.5], "at_250_°C_where_the_cycles_give_no_growth": {"left_on_each_nm2": {"CHCNCH*": 4.2, "CH*": 0.27}, "most_limiting_step": "Ir(Me-amd)(CO)2* → Ir(CH3NC(CH3)NCH2)(CO)2* + H*, in the dose and purge of Ir(Me-amd)(CO)2. Its barrier on the bare face is 0.40 eV. Made ten times faster both ways, it raises the growth a few cycles later from 0.11 to 0.41, the most of 17 tried that pile up no residue. Over the last 20 of 200 more cycles the mean growth is 0.41 with that haste, and 0.11 without."}}, "optB88-vdW": {"outcomes": {"50 to 150 °C": "no growth of Ir, with solid C favoured", "175 to 650 °C": "unlimited growth, with solid C favoured"}, "°C": [100, 150, 200, 250, 300, 350, 400], "Ir in a cycle": [0.052, 0.12, 0.5, 1.6, 24, 140, 400], "Ir from the precursor alone, with no sink for its carbon": [0.03, 0.064, 0.26, 1.4, 19, 120, 400], "Ir from the precursor alone, if its residues can form solids, and its carbon graphite, with no barrier": [0.03, 0.079, 0.9, 8.7, 76, 370, 1100], "still_changing_in_the_last_cycle": "100 to 125 and 200 °C", "earlier_cycles_that_did_grow_where_the_last_doesn't,_if_ten_or_more": {"100 °C": 25, "125 °C": 20, "150 °C": 17}, "C left in broken ligands by its first dose": [7.2, 12, 13, 9.6, 10, 10, 5.7], "at_150_°C_where_the_cycles_give_no_growth": {"left_on_each_nm2": {"CHNC(CH3)NC*": 3.2, "CHCNCH*": 0.17, "CNH*": 0.16}, "most_limiting_step": "Ir(Me-amd)(CO)2* → Ir(CH3NC(CH3)NCH2)(CO)2* + H*, in the dose and purge of Ir(Me-amd)(CO)2. Its barrier on the bare face is 0.52 eV. Made ten times faster both ways, it raises the growth a few cycles later from 0.12 to 0.49, the most of 8 tried that pile up no residue. Over the last 20 of 200 more cycles the mean growth is 0.37 with that haste, and 0.12 without."}}, "RPBE": {"outcomes": {"50 °C": "no growth of Ir", "75 to 175 °C": "no growth of Ir, with solid C favoured", "200 to 275 °C": "unlimited growth, with solid C favoured", "300 to 650 °C": "no growth of Ir, with solid C favoured"}, "°C": [100, 150, 200, 250, 300, 350, 400], "Ir in a cycle": [0.0081, 0.035, 0.22, 0.22, 0.13, 0.13, 0.095], "Ir from the precursor alone, with no sink for its carbon": [0, 0.019, 0.15, 0.12, 0.051, 0.049, 0.048], "Ir from the precursor alone, if its residues can form solids, and its carbon graphite, with no barrier": [0, 0.019, 0.22, 0.42, 1.0, 0.14, 0.14], "still_changing_in_the_last_cycle": "200 and 250 to 525 °C", "earlier_cycles_that_did_grow_where_the_last_doesn't,_if_ten_or_more": {"300 °C": 78, "325 °C": 84, "350 °C": 80, "375 °C": 68, "400 °C": 59}, "C left in broken ligands by its first dose": [0.17, 0.79, 1.4, 1.4, 1.7, 1.2, 0.97], "at_175_°C_where_the_cycles_give_no_growth": {"left_on_each_nm2": {"CO*": 2.8, "CNH*": 0.39, "CH*": 0.37, "C*": 0.058}, "most_limiting_step": "None was confirmed. Making CO* → CO(g) ten times faster both ways raises the growth a few cycles later from 0.15 to 0.44, the most of 9 tried that pile up no residue, but that gain fades. Over the last 20 of 200 more cycles the mean growth is 0.16 with that haste, and 0.14 without. No other step was followed so long."}}, "rev-vdW-DF2, if every adsorbate crowds every other": {"50 °C": "no growth of Ir", "75 to 100 °C": "no growth of Ir, with solid C favoured", "125 to 650 °C": "unlimited growth, with solid C favoured"}}, "one_simulated_cycle": {"about": "Cycle 100 of rev-vdW-DF2's simulation at 175 °C, on each nm². Only the largest amounts are given.", "doses": [{"dose": "Ir(Me-amd)(CO)2", "gases_given_off_less_taken_up": {"CO(g)": 0.4, "Ir(Me-amd)(CO)2(g)": -0.2, "CH3NC(CH3)NCH2(g)": 0.18, "H2(g)": 0.12, "CH3CN(g)": 0.0082, "HCN(g)": 0.0054}, "left_after_its_purge": {"CHNC(CH3)NC*": 2.0, "CHCNCH*": 1.7, "CNH*": 0.068}}, {"dose": "CH3CH2OH", "gases_given_off_less_taken_up": {"CH3CN(g)": 0.018, "HCN(g)": 0.0084, "H2(g)": 0.0055}, "left_after_its_purge": {"CHNC(CH3)NC*": 2.0, "CHCNCH*": 1.7, "CNH*": 0.062}}]}, "simulated_window_up_to_400_°C": {"rev-vdW-DF2": "none", "r²SCAN+rVV10": "none", "optB88-vdW": "none", "RPBE": "none", "agreement": "No functional has one.", "rev-vdW-DF2, if every adsorbate crowds every other": "none"}}